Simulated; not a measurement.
{"formula": "BaAg6Zn2", "space_group": "P4/mmm", "property": "relaxed structure and formation energy", "method": {"name": "r²SCAN", "program": "dft", "known_error": "On alloys and other crystals with few anions or none in our tests, it missed measured formation enthalpies by 0.05 eV per atom and volumes by 1.5% on average. Its competing phases and elements may have used any of our builds. Put on one zero, their energies agreed within 0.13 meV per atom in nine of ten, but about one magnetic run in fifty ended in another state."}, "notes": ["The hull is built from a list of measured and predicted phases of these elements, in the same method. Most of those were relaxed by a learned potential and then loosely by DFT, which in a few left the potential's cell as it was.", "In our tests the cohesive energies of 22 transition metals missed by 0.4 eV per atom on average, and a compound carries its elements' errors in proportion.", "The states at the Fermi level are averaged over about 0.1 eV.", "A label such as Ag1 counts that element's sites, in the structure's order.", "The formation energy is relative to bcc Ba, fcc Ag and hcp Zn.", "Our list of phases has no other structure of this formula, so none was compared."], "structure": {"cell": {"a": 4.687, "c": 8.472}, "sites": [["Ba", "1a", 0, 0, 0], ["Ag", "1b", 0, 0, 0.5], ["Ag", "1d", 0.5, 0.5, 0.5], ["Ag", "4i", 0, 0.5, 0.312], ["Zn", "2h", 0.5, 0.5, 0.1575]], "relaxed_in": "r²SCAN", "before_relaxation": {"source": "a calculated one from the Alexandria database", "space_group": "P4/mmm", "cell": {"a": 4.784, "c": 8.413}, "sites": [["Ba", "1a", 0, 0, 0], ["Ag", "1b", 0, 0, 0.5], ["Ag", "1d", 0.5, 0.5, 0.5], ["Ag", "4i", 0, 0.5, 0.3108], ["Zn", "2h", 0.5, 0.5, 0.1571]]}}, "values": {"formation_energy_eV_per_atom": -0.091, "energy_above_hull_meV_per_atom": 60, "cohesive_energy_eV_per_atom": 2.56, "band_gap_eV": 0.0, "states_at_fermi_level_per_eV_per_atom": 0.41, "unenhanced_sommerfeld_coefficient_mJ_per_K2_per_mol_of_atoms": 0.96, "density_g_per_cm3": 8.16, "volume_Å3_per_atom": 20.68, "magnetic_order": "none", "dimensions_of_bonding": 3, "is_polar": false, "nearest_neighbours_Å": {"Zn–Zn": 2.67, "Ag–Zn": 2.68, "Ag–Ag": 2.83, "Ba–Ag": 3.53}, "neighbours": {"Ba": "8 Ag at 3.53 Å and 8 Zn at 3.57 Å", "Ag1": "12 Ag (8 at 2.83 and 4 at 3.31 Å) [distorted cuboctahedron]", "Ag2": "12 Ag (8 at 2.83 and 4 at 3.31 Å) and 2 Zn at 2.90 Å", "Ag3": "2 Zn at 2.68 Å, 9 Ag (4 at 2.83, 1 at 3.19 and 4 at 3.31 Å) and 2 Ba at 3.53 Å", "Zn": "1 Zn at 2.67 Å, 5 Ag (4 at 2.68 and 1 at 2.90 Å) and 4 Ba at 3.57 Å"}, "lowest_mixture_of_other_formulas": [{"formula": "BaAg13", "space_group": "Fm-3c", "share_of_atoms": 0.454, "formation_energy_eV_per_atom": -0.075, "structure_is_by_analogy": true}, {"formula": "BaAg3Zn2", "space_group": "Cmcm", "share_of_atoms": 0.417, "formation_energy_eV_per_atom": -0.225, "structure_is_from": "OQMD"}, {"formula": "BaAg4Zn9", "space_group": "I4/mcm", "share_of_atoms": 0.13, "formation_energy_eV_per_atom": -0.174, "structure_is_from": "Alexandria"}], "energy_above_that_mixture_meV_per_atom": 60}, "notes_on_the_results": {"notes": ["DFT reaches this structure both by itself and after a learned potential has taken the relaxation's first steps. No distortion of lower symmetry was looked for, except any that an order of spins or orbitals brings, so the crystal may be unstable against one.", "No lower state came from starting with parallel spins."]}, "run_times": {"relaxation_and_ground_state": ["The learned potential PET-MAD, first guess at the structure, which DFT may not use (9 atoms): 15 s on 4 vCPUs (AMD EPYC).", "r²SCAN single point, 10 runs (9 atoms): from 8 s (192 k-points, light settings) to 24 s (486 k-points) on 4 vCPUs, summing to 2.8 min.", "r²SCAN relaxation, 3 runs (9 atoms): from 14 s (72 k-points, 4 steps) to 34 s (196 k-points, 8 steps) on 4 vCPUs (AMD EPYC), summing to 69 s.", "r²SCAN relaxation (9 atoms, 486 k-points, 7 steps): 16 s on 16 vCPUs (AMD EPYC).", "r²SCAN single point with band energies (9 atoms, 294 k-points, bands at 126 k-points): 12 s on 16 vCPUs (AMD EPYC).", "Together these used 24 vCPU-minutes."]}}